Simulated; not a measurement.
{"title": "Selective deposition: a molecule's loss from a full layer of NMe₃ [trimethylamine] on bare Ru(0001), by H₂ [hydrogen]", "notation": "A star marks what is bound to the surface. Where an atom or a bond is called the face's, it may be the layer's.", "scope": "Only a few sorts of loss were searched, and “the by-product” is whatever leaves the layer. The co-reactant has to react within the layer. Any that splits elsewhere on the metal and diffuses in is left out. No other isomer of what leaves was searched.", "series": [{"series": "Selective deposition: a molecule's loss from a layer of NMe₃ [trimethylamine] on each surface, by H₂ [hydrogen]", "what_changes": "the surface"}, {"series": "Selective deposition: a molecule's loss from a layer of each inhibitor on bare Ru(0001), by H₂ [hydrogen]", "what_changes": "the inhibitor"}, {"series": "Selective deposition: a molecule's loss from a layer of NMe₃ [trimethylamine] on bare Ru(0001), by each co-reactant", "what_changes": "the co-reactant"}], "method": {"slab": "The slab was cut from the bulk crystal, with 4 atomic layers. The lowest 2 are held at the bulk's places. Its pattern was then repeated in a wider cell. It carries a layer of C₃H₈N from NMe₃, held by C–Ru and N–Ru bonds (NMe₃ → C₃H₈N* + ½ H₂), with 5 in the cell, or 3.2 per nm². Learned potentials proposed that packing, and it's full by our own criterion. For each sort of loss up to three molecules were tried, from the half that the potential finds better held (or the nearest pairs, for a disulfide), and the easiest is given. A weaker one may go sooner, and the last ones later. For this record DFT relaxed all but the 50 held atoms of the slab's 160 (Ru₁₀₀C₁₅H₄₀N₅), in a periodic cell of 13.49 by 13.49 Å at 120° (1.57 nm²) that is 25 Å high.", "dft": "Plane-wave PAW DFT, with a cutoff of 510 eV (around which the plane waves fade out), a 2×2 mesh of k-points shifted from Γ by 0.5 and 0.5 of a step, Gaussian smearing of 0.2 eV and a dipole correction. Each gas is one molecule in a box, at the same cutoff. Structures were converged on r²SCAN+rVV10's own forces, to 0.03 eV/Å unless a doubt says otherwise, by our optimiser, in which a learned potential only chooses the next point. Each energy is then a single point with a search for lower electronic states, magnetic ones included. The values in optB88-vdW, rev-vdW-DF2 and RPBE are such single points on r²SCAN+rVV10's structures, and not those methods' own minima or saddles. RPBE has no dispersion term, so can put a state that dispersion binds, as it does a large adsorbed molecule, far too high.", "search_for_poses": "The bound state is the lowest unreacted one that the searches for reactions met, so only places near the reacting sites were tried.", "search_for_reactions": "The sorts of reaction were chosen by rule, from the molecule's groups and the face's sites. Each was searched with the potential PET-MAD (PET-MAD-S 1.6, learned from r²SCAN without spin), with D3(BJ) added, from many docked starts at a few sites of each kind, by climbing from half-made bonds and by driving them. DFT followed the likeliest paths of the likeliest sorts, going by their tops and by how firmly their products are held. A product is its own path's, and a lower one may lie at another site. A saddle has a negative curvature in DFT, and was followed down on both sides. No barrier was searched for between the gas, the bound state and a path's own start. A lower path, or another reaction altogether, may exist.", "warnings": "The optimiser's points go through the program's interface for dynamics, which can warn of a trajectory's energy whenever the search jumps to an unrelated structure. A real change of electronic state at a given structure shows against its single point, and is then listed as a doubt.", "states": "All of these are r²SCAN+rVV10's, unless a key names another method. An atom's number is its place in the cell, and a bonded neighbour is any atom within about 1.3 times the sum of the covalent radii, which at a saddle can be a mere contact. Energies count from the surface before the step, with any arriving gas far away. An imaginary wavenumber is from DFT's curvature along a direction that the optimiser's model gave, so its size is a lower limit. Where a molecule has no bound empty level, its LUMO is a state of its box. The dipole is the whole cell's, and is positive where its positive end is on top. Lists of vibrations hold the other atoms still, and so can give a smaller imaginary one. Positions are those of the molecule and the atoms that hold it, with the vacuum along +z."}, "known_errors": ["This method's transition states missed our check against measurements: r²SCAN+rVV10 put 18 of 19, mostly of small molecules on silicon and metals, lower against the gas than experiments do, and was off by 0.38 eV on average (76% of their mean size, or 3.7 decades in a rate at 250 °C), and rev-vdW-DF2 by 0.30 eV (59%). A second check judged r²SCAN+rVV10's mean errors by pass marks that we fixed beforehand. Its measurements are mostly of small molecules, and its desorptions mostly of weakly bound ones, near 200 K. The 55 free-energy barriers to desorption from metals were 22% off, mostly too high, which passes, but is no better than guessing one value for all (rev-vdW-DF2 was 30% off, mostly too low, and misses). Without Au and Ag r²SCAN+rVV10's error is 32%, which would miss. The 31 on bare oxides and graphite were 18% off, which passes (rev-vdW-DF2 was 29% off, and misses). The 20 prefactors of desorption were 1.5 decades off, mostly too high, which only just passes, but is no better than guessing one value for all. The 16 free-energy barriers to a first reaction on metals were 26% off, mostly too low, which misses (rev-vdW-DF2 was 26% off, mostly too low, and misses). The 14 free-energy barriers to a layer's decomposition on metals were 51% off, mostly too high, which misses, and is no better than guessing one value for all (rev-vdW-DF2 was 50% off, and misses). The worst was four times too high, in a perfect layer that left its fragments no free site, and 3 more layers gave no value. The 10 chances that a precursor reacts at a collision were 4.2 decades off, too high in 8, which misses, and is no better than guessing one value for all (rev-vdW-DF2 was 4.0 decades off, too high in 8, and misses). About half of those references are our estimates from the dose that saturates a face, whereas the calculation is for its best site. The 12 chances that H₂ or CH₄ reacts at a collision with a metal were 1.6 decades off, too high in 12, which passes (rev-vdW-DF2 was 1.0 decades off, too high in 10, and passes). The 43 full layers' densities were 27% off, which misses. On metals the outcome was right for 42 of 43 molecules that react on heating, and 18 of 27 that leave whole, which misses. Another 5 of its slowest cases hadn't ended. No rate was checked for a precursor of Mo, Ru or Hf, on a native oxide, or for any precursor on a layer.", "Outside the rates, energies are electronic ones, extrapolated to no smearing, with no zero-point, thermal or entropy terms and no spin–orbit coupling. They hold for this slab and coverage, and the slab's size wasn't varied for this case.", "The layer is one small, perfect patch, and its neighbours' rearranging adds noise to every energy. A molecule beside a gap, a step or an earlier loss may go much sooner. One that has made further bonds to the face or to its neighbours, which this layer leaves out, may go much later.", "These are calculated steps on ideal slabs, and no forecast of whether or where a film grows, even where the methods agree. A rule that we built on such steps called 22 of 50 published cases of selective deposition rightly (44%), where always saying “no selectivity” gets 25."], "doubts": ["Some of these results are doubtful; see the notes after them."], "reactions": [{"sort": "the group's replacement by the co-reactant", "equation": "C₃H₈N* + H₂ → NMe₃ + H*", "reacting_bonds": {"where_the_path's_search_began": "at a Ru atom bonded to nine Ru, for the third molecule that was tried", "bonds_to_form": ["H162–C101"], "bonds_to_break": ["H161–H162"], "pairs_that_the_search_drew_together": ["H161–Ru87"], "bonds_free_to_break_or_stay": ["C101–Ru83", "C101–Ru88", "N102–Ru84"]}, "outcome": "One saddle was found on the path.", "doubts": ["Some of these results are doubtful; see the notes after them."], "values": [{"quantity": "energy of the highest saddle, from the reactants apart", "eV": {"r²SCAN+rVV10": -0.2, "optB88-vdW": -0.01, "rev-vdW-DF2": -0.08, "RPBE": 0.19}, "agreement": "The slab's 3 methods with dispersion agree on the sign, and span 0.19 eV, or 95% of r²SCAN+rVV10's value. RPBE, without dispersion, has the opposite sign to r²SCAN+rVV10."}, {"quantity": "largest rise to a saddle on the path itself", "definition": "The energy of the saddle less that of the path's start.", "eV": {"r²SCAN+rVV10": 0.89, "optB88-vdW": 0.79, "rev-vdW-DF2": 0.83, "RPBE": 0.74}, "agreement": "The slab's 3 methods with dispersion span 0.10 eV, or 11% of r²SCAN+rVV10's value."}, {"quantity": "reaction energy with all the products on the surface, from the reactants apart", "eV": {"r²SCAN+rVV10": -0.68, "optB88-vdW": -0.58, "rev-vdW-DF2": -0.52, "RPBE": -0.45}, "agreement": "The slab's 3 methods with dispersion agree on the sign, and span 0.16 eV, or 24% of r²SCAN+rVV10's value. RPBE, without dispersion, has the same sign as r²SCAN+rVV10."}, {"quantity": "reaction energy with the by-product in the gas, from the reactants apart", "eV": {"r²SCAN+rVV10": 0.09, "optB88-vdW": 0.06, "rev-vdW-DF2": 0.02, "RPBE": -1.31}, "agreement": "The slab's 3 methods with dispersion agree on the sign, and span 0.07 eV, about a value near zero. RPBE, without dispersion, has the opposite sign to r²SCAN+rVV10."}, {"quantity": "desorption energy of the by-product, which includes the surface's relaxation afterwards, with no barrier searched for"}], "states": [{"state": "the path's start", "is": "a minimum", "energy_eV": -1.1, "lengths_Å": {"H162–C101": 2.65, "H161–H162": 2.69, "H161–Ru87": 1.87, "C101–Ru83": 2.14, "C101–Ru88": 3.73, "N102–Ru84": 2.28}, "bonded_neighbours_Å": {"Ru83": "H162 1.82, C101 2.14, 9 Ru at 2.60 to 2.75", "Ru84": "N102 2.28, 9 Ru at 2.61 to 2.77", "Ru87": "H162 1.82, H161 1.87, 9 Ru at 2.58 to 2.75", "Ru88": "H162 1.98, 9 Ru at 2.56 to 2.73", "C101": "H106 1.10, H105 1.14, N102 1.48, Ru83 2.14, Ru79 2.46", "N102": "C104 1.47, C103 1.47, C101 1.48, Ru84 2.28", "H161": "Ru92 1.85, Ru87 1.87, Ru91 1.91", "H162": "Ru87 1.82, Ru83 1.82, Ru88 1.98"}, "bader_charges_e": {"Ru83": 0.19, "Ru84": 0.13, "Ru87": 0.1, "Ru88": 0.03, "C101": 0.06, "N102": -1.02, "H161": -0.3, "H162": -0.28, "sum over the atoms from the gas": -0.58}, "work_function_eV": 2.7, "dipole_e_Å": 2.13, "other_bonds_since_the_reactants": "Ru79–C101, Ru79–H105, Ru83–H162, Ru87–H162, Ru88–H162, Ru91–H142, Ru91–H161 and Ru92–H161 formed, and Ru88–H106 and Ru95–H141 parted"}, {"state": "the saddle", "is": "a saddle", "energy_eV": -0.2, "lengths_Å": {"H162–C101": 1.46, "H161–H162": 3.19, "H161–Ru87": 1.87, "C101–Ru83": 2.27, "C101–Ru88": 3.39, "N102–Ru84": 2.34}, "angles_deg": {"H161–H162–C101": 148, "Ru83–C101–H162": 49, "Ru88–C101–H162": 30}, "imaginary_wavenumber_per_cm": 1038, "bonded_neighbours_Å": {"Ru83": "H162 1.70, C101 2.27, 9 Ru at 2.59 to 2.74", "Ru84": "N102 2.34, 9 Ru at 2.63 to 2.76", "Ru87": "H161 1.87, 9 Ru at 2.57 to 2.74", "Ru88": "9 Ru at 2.55 to 2.72", "C101": "H105 1.09, H106 1.10, N102 1.47, Ru83 2.27", "N102": "C104 1.47, C103 1.47, C101 1.47, Ru84 2.34", "H161": "Ru92 1.85, Ru87 1.87, Ru91 1.93", "H162": "Ru83 1.70"}, "bader_charges_e": {"Ru83": 0.08, "Ru84": 0.09, "Ru87": 0.05, "Ru88": -0.03, "C101": 0.14, "N102": -1.02, "H161": -0.31, "H162": -0.02}, "work_function_eV": 2.67, "dipole_e_Å": 2.15, "other_bonds_since_the_reactants": "Ru91–H142, Ru91–H161 and Ru92–H161 formed, and Ru88–H106 and Ru95–H141 parted"}, {"state": "the path's end", "is": "a minimum", "energy_eV": -0.68, "lengths_Å": {"H162–C101": 1.1, "H161–H162": 3.87, "H161–Ru87": 1.88, "C101–Ru83": 2.97, "C101–Ru88": 3.87, "N102–Ru84": 2.48}, "bonded_neighbours_Å": {"Ru83": "9 Ru at 2.53 to 2.75", "Ru84": "N102 2.48, 9 Ru at 2.64 to 2.75", "Ru87": "H161 1.88, 9 Ru at 2.56 to 2.76", "Ru88": "9 Ru at 2.55 to 2.71", "C101": "H105 1.09, H106 1.10, H162 1.10, N102 1.47", "N102": "C104 1.46, C103 1.47, C101 1.47, Ru84 2.48", "H161": "Ru92 1.84, Ru87 1.88, Ru91 1.94", "H162": "C101 1.10"}, "bader_charges_e": {"Ru83": -0.01, "Ru84": 0.06, "Ru87": 0.01, "Ru88": -0.06, "C101": 0.3, "N102": -1.03, "H161": -0.31, "H162": 0.01}, "work_function_eV": 2.68, "dipole_e_Å": 2.15, "other_bonds_since_the_reactants": "Ru91–H142, Ru91–H161 and Ru92–H161 formed, and Ru88–H106 and Ru95–H141 parted"}, {"state": "the surface after the step", "is": "a minimum", "lengths_Å": {"H161–Ru87": 1.88}, "bonded_neighbours_Å": {"Ru83": "9 Ru at 2.53 to 2.74", "Ru84": "9 Ru at 2.56 to 2.72", "Ru87": "H161 1.88, 9 Ru at 2.57 to 2.77", "Ru88": "9 Ru at 2.56 to 2.71", "H161": "Ru92 1.83, Ru87 1.88, Ru91 1.94"}, "bader_charges_e": {"Ru83": -0.05, "Ru84": -0.08, "Ru87": 0.01, "Ru88": -0.07, "H161": -0.31}, "work_function_eV": 3.0, "dipole_e_Å": 1.87, "other_bonds_since_the_reactants": "Ru91–H142, Ru91–H161 and Ru92–H161 formed, and Ru95–H141 parted"}, {"state": "the leaving gas", "is": "a molecule of C₃H₉N", "lengths_Å": {"H162–C101": 1.09}, "bonded_neighbours_Å": {"C101": "H105 1.09, H162 1.09, H106 1.11, N102 1.45", "N102": "C101 1.45, C104 1.45, C103 1.45", "H162": "C101 1.09"}, "bader_charges_e": {"C101": 0.39, "N102": -1.04, "H162": -0.01}, "homo_lumo_gap_eV": {"r²SCAN+rVV10": 4.96}}], "vibrations_at_its_top": {"method": "r²SCAN+rVV10, harmonic, with imaginary wavenumbers written as negative", "moving_atoms": "C3H12NRu", "zero_point_energy_less_the_reactants_eV": 0.11, "wavenumbers_per_cm": [3105, 3095, 3073, 3034, 3010, 2954, 2945, 2928, 2816, 2477, 1762, 1489, 1475, 1470, 1457, 1447, 1424, 1415, 1410, 1280, 1266, 1202, 1194, 1157, 1133, 1115, 1105, 1043, 1036, 1006, 894, 850, 741, 737, 595, 559, 491, 464, 428, 402, 341, 321, 209, 203, 189, 174, 158, 126, 114, 80, -1042]}, "positions_Å": {"the saddle": "Ru83 5.35 3.13 12.34; Ru84 2.70 3.13 12.40; Ru87 6.72 5.45 12.31; Ru88 4.03 5.49 12.29; Ru91 8.12 7.80 12.33; Ru92 5.36 7.77 12.31; C101 4.82 3.09 14.54; N102 3.35 3.13 14.65; C103 2.88 1.99 15.44; C104 2.93 4.36 15.34; H105 5.15 2.06 14.61; H106 5.28 3.65 15.37; H107 3.15 1.06 14.94; H108 1.80 2.04 15.54; H109 3.33 2.01 16.44; H110 3.31 5.23 14.81; H111 3.31 4.36 16.37; H112 1.84 4.39 15.34; H161 6.68 7.01 13.35; H162 5.23 4.19 13.67", "the surface after the step": "Ru83 5.35 3.14 12.28; Ru84 2.71 3.12 12.31; Ru87 6.70 5.42 12.31; Ru88 4.05 5.43 12.30; Ru91 8.12 7.80 12.33; Ru92 5.37 7.76 12.31; H161 6.67 7.00 13.34"}, "notes_on_the_results": {"doubts": ["At the path's start H161–H162 parted already. No saddle was located for that, and one may lie higher.", "One of the potential's lowest adsorbed complexes reacted as DFT relaxed it, by this step or another, so there may be a way with no barrier."]}}], "notes_on_the_results": {"doubts": ["The layer is crowded, in that its weakest molecule gains 0.8 eV less than a lone one in r²SCAN+rVV10. Any one molecule's loss can relieve that, so a fast loss may only thin the layer.", "No bound state of the whole molecule was found."]}, "run_times": ["r²SCAN+rVV10 relaxation, with the learned potential PET-MAD choosing the steps, 8 runs (149 to 162 atoms): 172 to 2,050 s each on 16 vCPUs (AMD EPYC, Intel Xeon).", "r²SCAN+rVV10 single point, with a search for lower electronic states, 14 runs (149 to 162 atoms): 1,131 to 4,736 s each on 16 vCPUs (AMD EPYC, Intel Xeon).", "r²SCAN+rVV10 relaxation of a molecule in the DFT code, with the learned potential PET-MAD choosing the steps, 3 runs (2 to 13 atoms): 15 to 49 s each on 8 vCPUs (AMD EPYC, Intel Xeon).", "r²SCAN+rVV10 single point of a molecule in the DFT code, with a search for lower electronic states, 3 runs (2 to 13 atoms): 15 to 87 s each on 8 vCPUs (AMD EPYC, Intel Xeon).", "search for the step's paths with the learned potential PET-MAD and D3(BJ) (162 atoms): 3,862 s on 32 vCPUs (Intel Xeon).", "r²SCAN+rVV10 search for saddles and their ends in the DFT code, with the learned potential PET-MAD choosing the steps, 6 runs (162 atoms): 2,784 to 23,498 s each on 16 vCPUs (AMD EPYC, Intel Xeon).", "anneals by molecular dynamics, and relaxations with a learned potential, and not DFT, 2 runs (149 atoms): 38 to 71 s each on one shared H100.", "rev-vdW-DF2 single point of a molecule in the DFT code, with a search for lower electronic states, 3 runs (2 to 13 atoms): 9 to 30 s each on 8 vCPUs (AMD EPYC, Intel Xeon).", "optB88-vdW single point of a molecule in the DFT code, with a search for lower electronic states, 3 runs (2 to 13 atoms): 10 to 31 s each on 8 vCPUs (AMD EPYC, Intel Xeon).", "RPBE single point of a molecule in the DFT code, with a search for lower electronic states, 3 runs (2 to 13 atoms): 5 to 18 s each on 8 vCPUs (AMD EPYC, Intel Xeon).", "rev-vdW-DF2 single point, with a search for lower electronic states (160 atoms): 1,894 s on 16 vCPUs (Intel Xeon).", "optB88-vdW single point, with a search for lower electronic states (160 atoms): 1,258 s on 16 vCPUs (Intel Xeon).", "RPBE single point, with a search for lower electronic states (160 atoms): 632 s on 16 vCPUs (Intel Xeon).", "rev-vdW-DF2 single points on 4 structures in the DFT code, with a search for lower electronic states, 2 runs (162 atoms): 4,261 to 7,024 s each on 16 vCPUs (Intel Xeon).", "optB88-vdW single points on 4 structures in the DFT code, with a search for lower electronic states, 2 runs (162 atoms): 2,180 to 7,707 s each on 16 vCPUs (AMD EPYC, Intel Xeon).", "RPBE single points on 4 structures in the DFT code, with a search for lower electronic states, 2 runs (162 atoms): 2,374 to 6,394 s each on 16 vCPUs (AMD EPYC, Intel Xeon).", "r²SCAN+rVV10 force constants by finite differences in the DFT code, 8 runs (149 to 162 atoms): 922 to 4,207 s each on 16 vCPUs (AMD EPYC, Intel Xeon).", "r²SCAN+rVV10 force constants by finite differences in the DFT code, 2 runs (2 to 13 atoms): 29 to 584 s each on 8 vCPUs (AMD EPYC, Intel Xeon)."]}